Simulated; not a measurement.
{"formula": "Zr2CuZn", "space_group": "P4/mmm", "property": "relaxed structure and formation energy", "method": {"name": "r²SCAN", "program": "dft", "known_error": "On alloys and other crystals with few anions or none in our tests, it missed measured formation enthalpies by 0.05 eV per atom and volumes by 1.5% on average. Its competing phases and elements may have used any of our builds. Put on one zero, their energies agreed within 0.13 meV per atom in nine of ten, but about one magnetic run in fifty ended in another state."}, "notes": ["A learned potential took the relaxation's first steps, and DFT finished it. No distortion of lower symmetry was looked for, except any that an order of spins or orbitals brings, so the crystal may be unstable against one.", "The hull is built from a list of measured and predicted phases of these elements, in the same method. Most of those were relaxed by a learned potential and then loosely by DFT, which in a few left the potential's cell as it was.", "In our tests the cohesive energies of 22 transition metals missed by 0.4 eV per atom on average, and a compound carries its elements' errors in proportion.", "The states at the Fermi level are averaged over about 0.1 eV.", "The formation energy is relative to ω-Zr (lower in r²SCAN than its usual form), fcc Cu and hcp Zn.", "Our list of phases has no other structure of this formula, so none was compared."], "caution": "Some of these results are doubtful; see the notes after them.", "values": {"formation_energy_eV_per_atom": -0.197, "energy_above_hull_meV_per_atom": 46, "cohesive_energy_eV_per_atom": 4.38, "band_gap_eV": 0.0, "states_at_fermi_level_per_eV_per_atom": 1.07, "unenhanced_sommerfeld_coefficient_mJ_per_K2_per_mol_of_atoms": 2.53, "density_g_per_cm3": 7.27, "volume_Å3_per_atom": 17.79, "magnetic_order": "none", "list_of_orders": [{"order": "parallel spins", "energy_meV_per_magnetic_atom": -0.8}, {"order": "no moments", "energy_meV_per_magnetic_atom": 0}], "dimensions_of_bonding": 3, "is_polar": false, "nearest_neighbours_Å": {"Zr–Cu": 2.83, "Zr–Zn": 2.87}, "neighbours": {"Zr": "4 Cu at 2.83 Å, 4 Zn at 2.87 Å and 6 Zr (4 at 3.25, 1 at 3.29 and 1 at 3.43 Å)", "Cu": "8 Zr at 2.83 Å, 4 Cu at 3.25 Å and 2 Zn at 3.36 Å", "Zn": "8 Zr at 2.87 Å, 4 Zn at 3.25 Å and 2 Cu at 3.36 Å"}, "lowest_mixture_of_other_formulas": [{"formula": "ZrZn", "space_group": "Pm-3m", "share_of_atoms": 0.5, "formation_energy_eV_per_atom": -0.322, "structure_is_from": "the Materials Project"}, {"formula": "Zr7Cu10", "space_group": "Cmce", "share_of_atoms": 0.327, "formation_energy_eV_per_atom": -0.183, "structure_is_from": "the Materials Project"}, {"formula": "Zr2Cu", "space_group": "I4/mmm", "share_of_atoms": 0.173, "formation_energy_eV_per_atom": -0.128, "structure_is_from": "the Materials Project"}], "energy_above_that_mixture_meV_per_atom": 46}, "structure": {"cell": {"a": 3.255, "c": 6.715}, "sites": [["Zr", "2g", 0, 0, 0.2448], ["Cu", "1c", 0.5, 0.5, 0], ["Zn", "1d", 0.5, 0.5, 0.5]], "relaxed_in": "r²SCAN", "before_relaxation": {"source": "a calculated one from the Alexandria database", "space_group": "P4/mmm", "cell": {"a": 3.272, "c": 6.773}, "sites": [["Zr", "2g", 0, 0, 0.245], ["Cu", "1c", 0.5, 0.5, 0], ["Zn", "1d", 0.5, 0.5, 0.5]]}}, "notes_on_the_results": {"notes": ["The relaxed crystal is itself among the listed phases, one from Alexandria.", "This is the lowest state found from seven collinear starts. The list's distances and energies, per Zr, are from rougher runs with fewer k-points, on the structure relaxed from parallel spins. The differences below zero are too small for those runs to tell, and the lowest had no final run."]}, "run_times": {"relaxation_and_ground_state": ["The learned potential PET-MAD, first guess at the structure, which DFT may not use (4 atoms): 15 s on 4 vCPUs (AMD EPYC).", "r²SCAN single point, 16 runs: from 5 s (4 atoms, 432 k-points, spin-polarised, light settings) to 33 s (8 atoms, 256 k-points, spin-polarised, light settings) on 4 vCPUs (AMD EPYC), summing to 3.4 min.", "r²SCAN relaxation (4 atoms, 576 k-points, 6 steps): 12 s on 4 vCPUs (AMD EPYC).", "r²SCAN relaxation, 4 runs (4 atoms, 2,800 k-points): from 14 s (7 steps) to 21 s (spin-polarised, 5 steps) on 16 vCPUs (AMD EPYC), summing to 74 s.", "r²SCAN single point with band energies (4 atoms, 576 k-points, bands at 269 k-points): 9 s on 4 vCPUs (AMD EPYC).", "Together these used 36 vCPU-minutes."]}}